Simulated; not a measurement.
{"formula": "Fe5Ge", "space_group": "Cmmm", "property": "relaxed structure and formation energy", "method": {"name": "r²SCAN", "program": "dft", "known_error": "On magnetic metals in our tests, it missed measured formation enthalpies by 0.08 eV per atom and volumes by 2% on average. Its competing phases and elements may have used one too. Put on one zero, their energies agreed within 0.13 meV per atom in nine of ten, but about one magnetic run in fifty ended in another state."}, "notes": ["A learned potential took the relaxation's first steps, and DFT finished it. No distortion of lower symmetry was looked for, except any that an order of spins or orbitals brings, so the crystal may be unstable against one.", "The hull is built from a list of measured and predicted phases of these elements, in the same method. Most of those were relaxed by a learned potential and then loosely by DFT, which in a few left the potential's cell as it was.", "In our tests the cohesive energies of 22 transition metals missed by 0.4 eV per atom on average, and a compound carries its elements' errors in proportion.", "The states at the Fermi level are averaged over about 0.1 eV.", "A label such as Fe1 counts that element's sites, in the structure's order.", "The formation energy is relative to ferromagnetic bcc Fe and diamond Ge.", "r²SCAN puts the magnetic metals Cr, Fe and Co too low in energy beside many of their compounds, so one that has been made can seem unstable, most of all where that element is among its competing phases. In our tests, the formation energies of CoSb, Co₂P, Zr₂Co, HfCo₂, FeGe, FeSi and Cr₃Si lay about 0.1 to 0.2 eV per atom above measured ones, but those of Pt's alloys with Cr or Fe (CrPt₃, FePt, FePt₃ and Fe₃Pt) lay about as far below.", "r²SCAN can give a metal moments that are too large, or that the real one lacks, and can choose the wrong order."], "values": {"formation_energy_eV_per_atom": -0.032, "energy_above_hull_meV_per_atom": 30, "cohesive_energy_eV_per_atom": 4.57, "band_gap_eV": 0.0, "states_at_fermi_level_per_eV_per_atom": 0.54, "unenhanced_sommerfeld_coefficient_mJ_per_K2_per_mol_of_atoms": 1.28, "density_g_per_cm3": 8.05, "volume_Å3_per_atom": 12.1, "magnetic_order": "ferromagnetic", "kind_of_order_is_decided_in_this_method": true, "net_moment_μB_per_formula_unit": 13.09, "dimensions_of_bonding": 3, "is_polar": false, "nearest_neighbours_Å": {"Fe–Fe": 2.48, "Fe–Ge": 2.52}, "neighbours": {"Fe1": "8 Fe (4 at 2.48 and 4 at 2.80 Å) and 4 Ge at 2.52 Å", "Fe2": "10 Fe at 2.51 to 2.80 Å and 2 Ge at 2.53 Å", "Fe3": "10 Fe (8 at 2.48 to 2.52 and 2 at 2.83 Å) and 2 Ge at 2.76 Å", "Ge": "12 Fe (4 at 2.52, 4 at 2.53 and 4 at 2.76 Å)"}, "shortest_distances_of_other_pairs_Å": {"Ge–Ge": 3.13}, "lowest_mixture_of_other_formulas": [{"formula": "Fe9Ge", "space_group": "C2/m", "share_of_atoms": 0.556, "formation_energy_eV_per_atom": -0.05, "structure_is_by_analogy": true}, {"formula": "Fe3Ge", "space_group": "Pm-3m", "share_of_atoms": 0.444, "formation_energy_eV_per_atom": -0.075, "structure_is_from": "the Materials Project"}], "energy_above_that_mixture_meV_per_atom": 30}, "structure": {"cell": {"a": 3.95, "b": 11.729, "c": 3.133}, "sites": [["Fe", "2a", 0, 0, 0], ["Fe", "4i", 0, 0.3305, 0], ["Fe", "4j", 0, 0.1638, 0.5], ["Ge", "2c", 0.5, 0, 0.5]], "relaxed_in": "r²SCAN", "before_relaxation": {"source": "a calculated one from the Alexandria database", "space_group": "Cmmm", "cell": {"a": 3.942, "b": 11.792, "c": 3.063}, "sites": [["Fe", "2a", 0, 0, 0], ["Fe", "4i", 0, 0.332, 0], ["Fe", "4j", 0, 0.1664, 0.5], ["Ge", "2c", 0.5, 0, 0.5]]}}, "notes_on_the_results": {"notes": ["Another structure of this formula, one from OQMD in space group P-3m1, lies 22 meV per atom below the crystal. That structure has a formation energy of −0.054 eV per atom and 12.0 Å³ per atom, and is listed with 6 atoms in its primitive cell. On its own mesh of k-points, that structure's gap is zero in r²SCAN."]}, "run_times": {"relaxation_and_ground_state": ["The learned potential PET-OMat, first guess at the structure, which DFT may not use (6 atoms): 10 s on 4 vCPUs (AMD EPYC).", "r²SCAN single point, 13 runs (6 atoms): from 8 s (120 k-points, spin-polarised) to 27 s (1,188 k-points, spin-polarised) on 4 vCPUs (AMD EPYC), summing to 3.6 min.", "r²SCAN single point, 23 runs (spin-polarised): from 8 s (12 atoms, 330 k-points, light settings) to 39 s (12 atoms, 594 k-points) on 16 vCPUs, summing to 5.3 min.", "r²SCAN relaxation, 4 runs (spin-polarised): from 13 s (6 atoms, 560 k-points, 7 steps) to 36 s (12 atoms, 300 k-points, 15 steps) on 16 vCPUs (AMD EPYC), summing to 88 s.", "r²SCAN single point with band energies (6 atoms, 1,188 k-points, bands at 432 k-points, spin-polarised): 15 s on 16 vCPUs (AMD EPYC).", "Together these used 2.1 vCPU-hours."]}}